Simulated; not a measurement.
{"formula": "K2BaHgCl6", "space_group": "R3", "property": "relaxed structure and formation energy", "method": {"name": "r²SCAN+rVV10", "program": "dft"}, "notes": ["A learned potential took the relaxation's first steps, and DFT finished it. No distortion of lower symmetry was looked for, except any that an order of spins or orbitals brings, so the crystal may be unstable against one.", "The values with spin–orbit coupling rest on a further run, with no atom moved. All the others leave it out.", "The hull is built from a list of measured and predicted phases of these elements, in the same method. Most of those were relaxed by a learned potential and then loosely by DFT, which in a few left the potential's cell as it was.", "A label such as K1 counts that element's sites, in the structure's order.", "The formation energy is relative to bcc K, bcc Ba, solid Hg and Cl₂ molecules.", "Our list of phases has no other structure of this formula, so none was compared.", "The gap of a halide in r²SCAN+rVV10 is typically 25 to 35% too narrow, by our tests."], "values": {"formation_energy_eV_per_atom": -2.006, "energy_above_hull_meV_per_atom": 91, "cohesive_energy_eV_per_atom": 3.27, "band_gap_eV": 3.5, "gap_is_direct": false, "least_direct_gap_eV": 3.72, "density_g_per_cm3": 3.28, "volume_Å3_per_atom": 31.87, "magnetic_order": "none", "formation_energy_with_spin_orbit_eV_per_atom": -2.001, "band_gap_with_spin_orbit_eV": 3.46, "least_direct_gap_with_spin_orbit_eV": 3.68, "dimensions_of_bonding": 3, "is_polar": true, "nearest_neighbours_Å": {"Hg–Cl": 2.65, "Ba–Cl": 2.98, "K–Cl": 3.04}, "neighbours": {"K1": "6 Cl (3 at 3.04 and 3 at 3.25 Å)", "K2": "6 Cl (3 at 3.12 and 3 at 3.18 Å)", "Ba": "6 Cl (3 at 2.98 and 3 at 3.08 Å) [BaCl₆ octahedron, angles 85 to 101°]", "Hg": "6 Cl (3 at 2.65 and 3 at 2.72 Å) [HgCl₆ octahedron, angles 84 to 98°]", "Cl1": "1 Hg at 2.65 Å, 1 Ba at 3.08 Å and 2 K at 3.12 and 3.25 Å", "Cl2": "1 Hg at 2.72 Å, 1 Ba at 2.98 Å and 2 K at 3.04 and 3.18 Å"}, "lowest_mixture_of_other_formulas": [{"formula": "K4HgCl6", "space_group": "R-3c", "share_of_atoms": 0.367, "formation_energy_eV_per_atom": -1.914, "structure_is_by_analogy": true}, {"formula": "KHgCl3", "space_group": "Pnma", "share_of_atoms": 0.333, "formation_energy_eV_per_atom": -1.458, "structure_is_by_analogy": true}, {"formula": "BaCl2", "space_group": "Pnma", "share_of_atoms": 0.3, "formation_energy_eV_per_atom": -3.03, "structure_is_from": "the Materials Project"}], "energy_above_that_mixture_meV_per_atom": 91}, "structure": {"cell": {"a": 7.619, "c": 19.016}, "sites": [["K", "3a", 0, 0, 0], ["K", "3a", 0, 0, 0.4974], ["Ba", "3a", 0, 0, 0.2178], ["Hg", "3a", 0, 0, 0.7139], ["Cl", "9b", 0.0065, 0.3941, 0.4492], ["Cl", "9b", 0.0713, 0.6931, 0.2897]], "relaxed_in": "r²SCAN+rVV10", "before_relaxation": {"source": "a calculated one from the Alexandria database", "space_group": "R3", "cell": {"a": 7.707, "c": 19.733}, "sites": [["K", "3a", 0, 0, 0], ["K", "3a", 0, 0, 0.4983], ["Ba", "3a", 0, 0, 0.2149], ["Hg", "3a", 0, 0, 0.7117], ["Cl", "9b", 0.006, 0.3955, 0.4473], ["Cl", "9b", 0.0725, 0.6977, 0.2886]]}}, "notes_on_the_results": {"notes": ["Through its 6 Cl, Ba shares corners with 6 Hg. Through its 6 Cl, Hg shares corners with 6 Ba. That count leaves out K.", "No moments survive from a start with parallel spins.", "The band gap is indirect, from a point near k = (0.33, 0, 0.83) to Γ. The least direct gap lies at a point near k = (0, 0.06, 0.14). Here k is in the reciprocal axes of the conventional cell."], "on_the_method": {"known_error": "On compounds with a large volume per atom in our tests, it missed measured formation enthalpies by 0.06 eV per atom and volumes by 1.7% on average. Its competing phases and elements may have used any of our builds. Put on one zero, their energies agreed within 0.13 meV per atom in nine of ten, but about one magnetic run in fifty ended in another state."}}, "run_times": {"relaxation_and_ground_state": ["The learned potential PET-MAD, first guess at the structure, which DFT may not use (10 atoms): 9 s on 4 vCPUs (AMD EPYC).", "r²SCAN+rVV10 single point, 3 runs (10 atoms): from 11 s (25 k-points) to 27 s (5×5×5 k-mesh) on 4 vCPUs (Intel Xeon), summing to 53 s.", "r²SCAN+rVV10 relaxation (10 atoms, 3×3×3 k-mesh, 6 steps): 16 s on 4 vCPUs (Intel Xeon).", "r²SCAN+rVV10 single point with band energies, 3 runs (10 atoms, 3×3×3 k-mesh): from 11 s (bands at 7 k-points) to 20 s (bands at 41 k-points) on 4 vCPUs (Intel Xeon), summing to 46 s.", "r²SCAN+rVV10+SOC single point with band energies (10 atoms, 25 k-points, bands at 11 k-points): 19 s on 16 vCPUs (Intel Xeon).", "Together these used 13 vCPU-minutes."]}}